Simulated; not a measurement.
{"formula": "FrCr(CO3)2", "space_group": "R-3", "property": "magnetic ground state among collinear orders", "method": {"name": "r²SCAN+U (U = 1 eV on Cr)", "program": "dft", "known_error": "On oxides and halides with a U in our tests, it told rightly whether a magnet has a net moment or is an antiferromagnet in 158 of 184, missed measured ordered moments by 0.3 μB on average, and gave an order to 10 of 11 that really have none."}, "notes": ["The moments are spins alone, and a site's is that within a sphere whose radius is about 0.4 of its atom's shortest bond.", "The values with spin–orbit coupling rest on a further run, with no atom moved and the spins started along c. All the others leave it out.", "Nearly all the compounds of Fr from which the hull is built are copies of like elements' compounds, so a missing competing phase is likelier than usual.", "In our tests on oxides, the gap in r²SCAN with a U missed measured ones by 0.5 eV on average, and was about as often too wide as too narrow."], "caution": "Some of these results are doubtful; see the notes after them.", "values": {"magnetic_order": "ferromagnetic", "kind_of_order_is_decided_in_this_method": false, "net_moment_μB_per_formula_unit": 3.0, "magnetisation_T": 0.25, "site_moments_μB": {"Cr": 2.47}, "with_spin_orbit": {"sizes_of_spin_moments_μB": {"Cr": 2.47}, "net_spin_moment_μB_per_formula_unit": 3.0}, "without_it_on_the_same_k_points": {"sizes_of_spin_moments_μB": {"Cr": 2.47}, "net_spin_moment_μB_per_formula_unit": 3.0}, "list_of_orders": [{"order": "spins opposed in none of the Cr–Cr pairs at 4.81 Å and all at 7.60 Å", "energy_meV_per_magnetic_atom": 0.0}, {"order": "spins opposed in none of the Cr–Cr pairs at 4.81 Å and half at 7.60 Å", "energy_meV_per_magnetic_atom": 0.0}, {"order": "parallel spins", "energy_meV_per_magnetic_atom": 0}, {"order": "spins opposed in 1/3 of the Cr–Cr pairs at 4.81 Å and 5/6 at 7.60 Å", "energy_meV_per_magnetic_atom": 2.5}]}, "structure": {"cell": {"a": 4.805, "c": 21.226}, "sites": [["Fr", "3a", 0, 0, 0], ["Cr", "3b", 0, 0, 0.5], ["C", "6c", 0, 0, 0.2178], ["O", "18f", 0.0443, 0.4287, 0.8867]], "relaxed_in": "r²SCAN+U (U = 1 eV on Cr)", "starting_structure": "a guess, made by putting other elements into another crystal's structure, with its cell estimated from like compounds, by learned potentials and a fit to DFT's volumes"}, "ground_state": {"method": "r²SCAN+U", "program": "dft", "energy_above_hull_meV_per_atom": 0}, "notes_on_the_results": {"notes": ["By their coarse meshes of k-points, the list's energies can be several meV off.", "The magnetic order is undecided, since the lowest states are too close to rank with confidence. One of them has opposed spins and no net moment, and the values are for another.", "This is the lowest state found from seven collinear starts. The list's distances and energies, per Cr, are from rougher runs with fewer k-points, on the structure relaxed from parallel spins. With the full k-points, and relaxed only where that promised a gain, the best other state lies within 0.1 meV per Cr of it. In the rougher runs, an opposed order at +2.5 meV per Cr has a gap in r²SCAN+U that is 0.11 eV wider than parallel spins'. The list leaves out further states, from +5.2 up."]}}